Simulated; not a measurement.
{"formula": "V7S8", "space_group": "P-1", "property": "lattice thermal conductivity", "of": {"temperature_K": 600}, "method": {"name": "the phonons' Boltzmann equation with three-phonon, four-phonon and isotope scattering but none by electrons or spins, and wave-like tunnelling between branches, on forces from r²SCAN", "program": "The DFT code, phono3py 4.13 and FourPhonon 1.3, with our own scripts for the force constants", "known_error": "In our test of r²SCAN near 300 K on 44 crystals that are bonded in three dimensions, it lay typically 13% above single crystals' measured values and 50% above polycrystals', and one in ten was off by a factor of 2. None of those was a metal or a magnet, or held hydrogen."}, "notes": ["The conductivity is a mean over directions, for the perfect lattice as it is at 0 K, whether or not that survives to this temperature.", "The force constants were fitted to the forces in 142 randomly displaced supercells, without the long-range forces of Born charges, which need a gap.", "In r²SCAN the crystal has no gap, or one of under 0.1 eV. Heat that electrons carry, which is most of a good metal's, is left out, and so is their scattering of phonons. In our test, InAs, InSb and black phosphorus, whose calculated gaps are under 0.1 eV, came within 13% of their measured conductivities. Cu, TiC and θ-TaN came within 15% of the lattice's part in published calculations that have that scattering, but W was 4 times as high. Al was about 2 to 3.5 times as high as published even without it. TiN, HfN, TaC and NbC, which were checked for their high values, were 4 to 9 times as high as published lattice parts.", "The strongest bonds set the cubic forces' share, which says little of a loosely held atom.", "The carriers' medians are weighted by the heat that each mode carries, and that of the free path needn't be the product of the other two. These medians follow whichever modes still carry the heat, so more scattering can raise them.", "Branches are counted from the lowest at each wavevector.", "The phonons' mesh has 567 wavevectors, and a listed mode's share of the heat is that of all its equivalent wavevectors together. The modes nearest Γ also stand for the longer waves that the mesh misses, so their shares, and those of the lowest frequencies, depend on the mesh.", "Tunnelling between branches is in the conductivity, and is left out of the shares of the heat and of the medians.", "An element's sites are numbered in the order in which the structure lists them.", "The heat capacity and the diffusivity too are the vibrations' alone.", "The supercells' electrons are smeared by 0.2 eV, which weakens any anomaly that comes from the Fermi surface.", "Wavevectors q are in the reciprocal axes of the conventional cell.", "The remaining notes are on the crystal's structure and ground state.", "A non-collinear magnetic order, of which none was calculated, may be lower.", "r²SCAN can give a metal moments that are too large, or that the real one lacks, and can choose the wrong order.", "r²SCAN's large moments on V made several metals' volumes over 5% too large in our tests."], "caution": "Some of these results are doubtful; see the notes after them.", "structure": {"cell": {"a": 6.925, "b": 7.015, "c": 6.731, "alpha": 58.68, "beta": 75.11, "gamma": 60.7}, "sites": [["V", "1a", 0, 0, 0], ["V", "1c", 0, 0.5, 0], ["V", "1d", 0.5, 0, 0], ["V", "2i", -0.0053, 0.7317, 0.498], ["V", "2i", 0.4914, 0.259, 0.4848], ["S", "2i", 0.1669, 0.0392, 0.2588], ["S", "2i", 0.1694, 0.549, 0.2385], ["S", "2i", 0.334, 0.9603, 0.7484], ["S", "2i", 0.3326, 0.4561, 0.7438]], "relaxed_in": "r²SCAN", "starting_structure": "a calculated one from the Alexandria database"}, "values": {"conductivity_W_per_m_K": 4.3, "conductivity_by_axis_W_per_m_K": {"a": 3.8, "b": 3.7, "c": 4.8}, "principal_conductivities_W_per_m_K": [3.7, 4.0, 5.1], "isotopically_pure_conductivity_W_per_m_K": 4.3, "conductivity_in_100_nm_grains_W_per_m_K": 3.2, "conductivity_by_axis_within_one_100_nm_grain_W_per_m_K": {"a": 2.8, "b": 2.8, "c": 3.6}, "frequency_below_which_heat_is_carried_in_100_nm_grains_cm-1": {"50%": 83, "90%": 163}, "percent_of_heat_by_the_lowest_three_branches_in_100_nm_grains": 79, "lattice_thermal_diffusivity_mm2_per_s": 1.7, "isochoric_heat_capacity_MJ_per_m3_K": 2.47, "heat_carriers": {"median_free_path_nm": 25, "median_speed_km_per_s": 3.5, "median_lifetime_ps": 6.4, "percent_of_heat_capacity_that_carries_half_the_heat": 0.89}, "frequency_below_which_heat_is_carried_cm-1": {"50%": 77, "90%": 145}, "percent_of_heat_by_frequency_cm-1": {"0 to 40": 12, "40 to 60": 23, "60 to 80": 19, "80 to 100": 21, "100 to 120": 10, "120 to 140": 4, "140 to 160": 3, "160 to 180": 2, "180 to 200": 2, "over 200": 3}, "percent_of_heat_by_branch": {"1": 33, "2": 22, "3": 29, "4": 2, "5": 1, "6": 1, "7 to 45": 11}, "modes_that_carry_the_most_heat": [{"branch": 3, "at": "q = (0, 0, 1/9)", "equivalent_wavevectors": 2, "frequency_cm-1": 43, "speed_km_per_s": 6.6, "lifetime_ps": 41, "percent_of_heat": 4.4}, {"branch": 3, "at": "q = (1/7, 0, 0)", "equivalent_wavevectors": 2, "frequency_cm-1": 48, "speed_km_per_s": 6.0, "lifetime_ps": 23, "percent_of_heat": 2.4}, {"branch": 3, "at": "q = (1/7, 2/9, 1/9)", "equivalent_wavevectors": 2, "frequency_cm-1": 64, "speed_km_per_s": 5.7, "lifetime_ps": 18, "percent_of_heat": 1.3}, {"branch": 3, "at": "q = (1/7, 1/9, 1/9)", "equivalent_wavevectors": 2, "frequency_cm-1": 51, "speed_km_per_s": 6.5, "lifetime_ps": 10, "percent_of_heat": 1.2}, {"branch": 3, "at": "q = (0, 1/9, 0)", "equivalent_wavevectors": 2, "frequency_cm-1": 45, "speed_km_per_s": 6.6, "lifetime_ps": 11, "percent_of_heat": 1.2}, {"branch": 1, "at": "q = (1/7, 0, 0)", "equivalent_wavevectors": 2, "frequency_cm-1": 27, "speed_km_per_s": 3.5, "lifetime_ps": 36, "percent_of_heat": 1.2}, {"branch": 2, "at": "q = (0, 1/9, 1/9)", "equivalent_wavevectors": 2, "frequency_cm-1": 25, "speed_km_per_s": 3.6, "lifetime_ps": 34, "percent_of_heat": 1.1}, {"branch": 2, "at": "q = (0, 1/9, 0)", "equivalent_wavevectors": 2, "frequency_cm-1": 27, "speed_km_per_s": 4.2, "lifetime_ps": 24, "percent_of_heat": 1.1}], "heat_capacity_weighted_anharmonic_linewidth_percent_of_frequency": 1.9, "cubic_forces_at_classical_thermal_displacements_percent_of_harmonic": 24, "four_phonon_percent_of_heat_carrying_phonons_scattering": 7, "tunnelling_percent_of_conductivity": 8}, "ground_state": {"method": "r²SCAN", "program": "dft", "energy_above_hull_meV_per_atom": 8, "magnetic_order": "ferrimagnetic", "kind_of_order_is_decided_in_this_method": false}, "notes_on_the_results": {"notes": ["The direction of the lowest principal value lies 20° from b.", "The forces are those of the ferrimagnetic state that was calculated, at 0 K. Its spins then have less symmetry than the crystal, so the fit averages the force constants over their domains, and misses the harmonic forces by 5.7%. Heat that the spins carry is left out, and so is their scattering of phonons. That scattering would lower the lattice's part, above all where the spins are disordered.", "The conductivity would be 7% higher without four-phonon scattering, and 1% higher in the relaxation-time approximation.", "Our own correction for the longest sound waves, which phono3py's mesh samples poorly, gives 11% of the conductivity.", "The grains' walls are taken to scatter every phonon. The conductivity in grains includes 0.36 W/(m K) of tunnelling, which was calculated again with the walls' scattering added to the modes' widths. The values by axis within one grain include tunnelling.", "Tunnelling isn't calculated again for the mean values without four-phonon scattering and with one isotope of each element, but is held at 0.36 W/(m K).", "By the fitted force constants, the lowest optical mode at Γ is 108 cm⁻¹, with 73% of its kinetic energy on V (19% on V4 and 19% on V3) and 27% on S (10% on S4); and the lowest mode of the waves that double the cell, at q = (1/2, 0, 0), is 85 cm⁻¹, moving the atoms mostly along b, with 66% of its kinetic energy on V (33% on V4 and 16% on V2) and 34% on S (17% on S2 and 13% on S1). A mode can be low because its atoms are heavy, so these shares needn't show which atom is held most loosely.", "A separate calculation of its harmonic spectrum, by frozen waves, found no imaginary mode at its own wavevectors.", "The remaining notes are on the crystal's structure and ground state.", "The magnetic order is undecided, since the lowest states are too close to rank with confidence.", "In its magnetic order, a distortion shifts atoms by up to 0.04 Å, which is averaged out in the structure that is given.", "The ground state's bands, in r²SCAN, touch or overlap only slightly, and that functional can close a real gap."]}, "run_times": {"this_property": ["Drawing of randomly displaced supercells: 2 s on 4 vCPUs (AMD EPYC).", "r²SCAN single point, 146 runs (spin-polarised): from 36 s (60 atoms, 16 k-points) to 3.8 min (75 atoms, 48 k-points) on 16 vCPUs (AMD EPYC), summing to 3.1 h.", "phono3py and FourPhonon, phonon Boltzmann transport with three-phonon scattering and randomly sampled four-phonon processes, after a fit of force constants to given forces (15 atoms, 567 three-phonon q-points): 10 min on 16 vCPUs (AMD EPYC).", "Together these used 52 vCPU-hours."]}}